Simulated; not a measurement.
{"formula": "Bi12GeO20", "space_group": "I23", "property": "the electronic and static permittivities, Born charges and optical vibrations at Γ", "method": {"name": "the dielectric response, starting from the crystal as relaxed in BLYP", "program": "our DFT code", "run_in": "BLYP", "as_run": ["Our DFT code calculated the response to a field and the vibrations at Γ by perturbation theory in BLYP, for the relaxed crystal."], "by_quantity": ["birefringence: BLYP, of the electrons alone, at long wavelengths; in size", "refractive index: BLYP, of the electrons alone, at long wavelengths"], "in_general": "Perturbation theory gives the electronic permittivity and, except in most magnets, the Born charges. Where it can't take the ground state's functional, another stands in. Harmonic vibrations give the ions' part. Against measurements, r²SCAN's electronic permittivity was typically 5% off (HSE06's 2%), at worst 31% high or 66% low, and the top frequency 3%. Across 120 crystals, r²SCAN's static permittivity was typically 4% off below 20, and 21% above. Our DFT code gives the electrons' response and force constants. A repeat uses VASP. Our own scripts take slopes where runs give only forces or Berry phases, impose symmetry and sum rules, find the modes, and apply Gonze and Lee's formulas."}, "notes": ["Our DFT code calculated the response to a field and the vibrations at Γ by perturbation theory in BLYP, for the relaxed crystal."], "values": {"electronic_permittivity": 5.87, "static_permittivity": 66.9, "refractive_index": 2.423, "birefringence": 0, "lowest_optical_vibration_at_Γ_in_cm⁻¹": 25, "highest_vibration_at_Γ_without_the_longitudinal_shift_in_cm⁻¹": 630, "highest_vibration_at_Γ_with_the_longitudinal_shift_in_cm⁻¹": 630}, "structure": {"cell": {"a": 10.55}, "sites": [["Bi", "24f", 0.0186, 0.1794, 0.6827], ["Ge", "2a", 0, 0, 0], ["O", "8c", 0.0993, 0.0993, 0.0993], ["O", "8c", 0.3053, 0.3053, 0.3053], ["O", "24f", 0.0111, 0.3681, 0.2601]], "relaxed_in": "BLYP", "starting_structure": "a measured one from the Crystallography Open Database"}, "notes_on_the_results": {"notes": ["Electronic permittivity ε∞, with the ions held: 5.87. Well below the gap and above the vibrations, the mean gives a refractive index of 2.423.", "Born charges in e, as means over directions: Bi +4.11 (principal values +3.09, +4.18 and +5.07), Ge +3.20, O1 −2.59, O2 −2.77 (principal values −3.56, −3.56 and −1.18), O3 −2.59 (principal values −4.01, −2.47 and −1.29).", "Static permittivity, with the ions free and the cell held: 66.9. Of the 61.0 that the ions add to the mean, 27.9 comes from the vibration at 25 cm⁻¹ (kinetic energy 88% Bi and 12% O), 12.5 from that at 83 cm⁻¹ (59% Bi, 26% O and 15% Ge) and 6.70 from that at 39 cm⁻¹ (88% Bi). The polar vibrations' mean frequency, weighted by what each adds and taken over inverse squares, is 34 cm⁻¹.", "Optical vibrations at Γ, without the longitudinal shift, run from 25 to 630 cm⁻¹, and number 96. The lowest one's kinetic energy is 88% Bi and 12% O, and the highest one's 100% O. With the field that a long polar wave brings, the polar vibrations reach 617 cm⁻¹ at most, so the highest frequency is still the 630 of one that isn't polar."]}, "run_times": {"this_calculation": ["Our DFT code, BLYP DFPT Γ-point phonons, permittivity and Born charges with their ground state (33 atoms, 3×3×3 k-mesh, 4×4×4 k-mesh for the field's response in a reduced basis): 12 min on 16 vCPUs (Intel Xeon)."]}}